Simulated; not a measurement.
{"formula": "Cs2HgSn3Se8", "space_group": "P2_12_12_1", "property": "relaxed structure and ground state", "method": {"name": "r²SCAN0", "program": "dft", "in_general": "The crystal is relaxed with density functional theory in a plane-wave PAW code, using r²SCAN0, a hybrid of r²SCAN with a quarter of exact exchange, with spin. DFT starts from a learned potential's guess (PET-MAD or PET-OMat) where that lies near the starting structure, and from the starting structure too where the guess goes far. A few collinear magnetic orders are tried wherever a moment survives, and the relaxation keeps the starting symmetry unless such an order lowers it. All this is at 0 K, for perfectly ordered crystals, without zero-point energy, spin–orbit coupling, a Hubbard U or long-range dispersion forces. Here r²SCAN relaxes each crystal first and searches its magnetic orders. r²SCAN0 then relaxes it again on a coarser k-mesh, and its energy is corrected to the usual mesh by the change that r²SCAN shows between the two. In HSE06, where we tested it, that leaves an error of about 2 meV per atom in an insulator, and up to 20 in a metal. Where both functionals give a crystal no moments and a gap of over 0.15 eV, and r²SCAN shows that the coarser mesh displaces its structure, that is corrected in the same way.", "caveats": ["Here k is in the reciprocal axes of the conventional cell. r²SCAN0 is meant for wide gaps. In our tests, those that it put under 5 eV were 0.8 eV too wide on average."]}, "structure": {"cell": {"a": 8.03, "b": 13.144, "c": 18.678}, "sites": [["Cs", "4a", 0.2396, 0.1957, 0.1575], ["Cs", "4a", 0.2491, 0.1266, 0.5504], ["Hg", "4a", 0.02, 0.9996, 0.3473], ["Sn", "4a", 0.0138, 0.478, 0.6532], ["Sn", "4a", 0.2326, 0.4335, 0.9845], ["Sn", "4a", 0.2352, 0.4476, 0.3223], ["Se", "4a", 0.001, 0.1077, 0.9501], ["Se", "4a", 0.0052, 0.0998, 0.7392], ["Se", "4a", 0.0243, 0.8817, 0.2307], ["Se", "4a", 0.0309, 0.8758, 0.4608], ["Se", "4a", 0.2336, 0.6292, 0.1565], ["Se", "4a", 0.2351, 0.6217, 0.9502], ["Se", "4a", 0.2342, 0.8655, 0.8508], ["Se", "4a", 0.2376, 0.6356, 0.3575]], "relaxed_in": "r²SCAN0", "starting_structure": "a measured one from the Crystallography Open Database", "before_relaxation": {"space_group": "P2_12_12_1", "cell": {"a": 7.92, "b": 12.666, "c": 18.538}, "sites": [["Cs", "4a", 0.2402, 0.1832, 0.1584], ["Cs", "4a", 0.2488, 0.1242, 0.5498], ["Hg", "4a", 0.0189, 0.9973, 0.3472], ["Sn", "4a", 0.01, 0.4798, 0.6531], ["Sn", "4a", 0.2326, 0.4255, 0.9847], ["Sn", "4a", 0.2382, 0.4464, 0.3223], ["Se", "4a", 0.0059, 0.1164, 0.9496], ["Se", "4a", 0.0127, 0.1059, 0.7381], ["Se", "4a", 0.027, 0.8781, 0.2291], ["Se", "4a", 0.0354, 0.8682, 0.4592], ["Se", "4a", 0.2345, 0.6315, 0.1593], ["Se", "4a", 0.2362, 0.6218, 0.9526], ["Se", "4a", 0.2376, 0.8602, 0.8518], ["Se", "4a", 0.2431, 0.6429, 0.3557]]}}, "values": {"volume_Å3_per_atom": 35.2, "density_g_per_cm3": 4.9, "formation_energy_eV_per_atom": -0.779, "band_gap_eV": 3.02, "least_direct_gap_eV": 3.02, "magnetic_order": "none"}, "measured": ["Measured at an unlisted temperature: a = 7.920 Å, b = 12.666 Å and c = 18.538 Å (Morris et al., Chemistry of Materials, 2013; COD 4001815). The relaxed volume is 6.0% larger. In the measured cell, the relaxed fractional coordinates put every atom within 0.16 Å of its measured place. One Cs atom's nearest Cs in the measured crystal lies at 4.38 Å, and in the relaxed one those two lie 4.69 Å apart. Either the calculation or the measurement may be at fault, since published coordinates are often much less sure than the cell."], "notes_on_the_results": {"notes": ["Relaxed Cs₂HgSn₃Se₈: space group P2_12_12_1, 56 atoms in the primitive cell, 35.20 Å³ per atom, 4.90 g/cm³", "Neighbours: Cs1 has 9 Se at 3.71 to 4.47 Å and 2 Sn at 4.50 and 4.52 Å [2 more Se at 4.65 to 4.68 Å]. Cs2 has 9 Se at 3.73 to 4.14 Å. Hg has 4 Se (1 at 2.65, 1 at 2.66 and 2 at 2.67 Å) [HgSe₄ tetrahedron, angles 98 to 116°]. Sn1, Sn2 and Sn3 have 4 Se at 2.46 to 2.58 Å [SnSe₄ tetrahedron, angles 96 to 118°]. Se1 and Se6 have 2 Sn at 2.54 to 2.58 Å (84 to 100° apart) and 3 Cs at 3.80 to 4.47 Å. Se2 and Se8 have 2 Sn at 2.53 to 2.57 Å (84 to 99° apart) and 2 Cs at 3.92 to 4.28 Å. Se3 and Se7 have 1 Sn at 2.46 to 2.48 Å, 1 Hg at 2.65 to 2.67 Å (Sn–Se–Hg 96 to 101°) and 2 Cs at 3.71 to 3.85 Å. Se4 has 1 Sn at 2.47 Å, 1 Hg at 2.67 Å (Sn–Se–Hg 96°) and 3 Cs (1 at 3.90, 1 at 4.09 and 1 at 4.22 Å). Se5 has 1 Sn at 2.47 Å, 1 Hg at 2.66 Å (Sn–Se–Hg 105°) and 1 Cs at 3.78 Å. The shortest Sn–Sn distance is 3.42 Å and Hg–Sn 3.83 Å.", "Formation energy: −0.779 eV per atom, from bcc Cs (space group Im-3m), bcc Hg (space group Im-3m; r²SCAN0 puts this form 18 meV per atom lower than α-Hg), grey Sn (space group Fd-3m) and trigonal Se (space group P3_121).", "Magnetism: no moments.", "r²SCAN had relaxed the crystal to 35.41 Å³ per atom.", "Band gap (r²SCAN0): 3.02 eV, direct, at Γ. The valence bands are as high at a point near k = (0, 0.22, 0), to within 0.01 eV. On this structure r²SCAN's gap is 1.67 eV, and direct. Here k is in the reciprocal axes of the conventional cell. r²SCAN0 is meant for wide gaps. In our tests, those that it put under 5 eV were 0.8 eV too wide on average."]}, "run_times": {"this_calculation": ["The learned potential PET-MAD, first guess at the structure, which DFT may not use (56 atoms): 12 s on 4 vCPUs (AMD EPYC).", "r²SCAN single point, 3 runs (56 atoms): from 52 s (6 k-points, spin-polarised) to 85 s (24 k-points) on 16 vCPUs (AMD EPYC), summing to 3.5 min.", "r²SCAN single point, 2 runs (56 atoms, 2 k-points): 26 to 27 s each on 4 vCPUs (AMD EPYC).", "r²SCAN relaxation, 5 runs (56 atoms): from 41 s (2 k-points, 8 steps) to 3.0 min (24 k-points, 7 steps) on 16 vCPUs (AMD EPYC), summing to 7.0 min.", "r²SCAN0 relaxation (56 atoms, 2 k-points, 8 steps): 3.1 min on 32 vCPUs (AMD EPYC).", "r²SCAN0 single point (56 atoms, 2 k-points): 64 s on 32 vCPUs (AMD EPYC).", "r²SCAN single point with band energies, 2 runs (56 atoms, 6 k-points): 2.1 min (bands at 23 k-points) and 2.9 min (bands at 28 k-points) on 16 vCPUs.", "r²SCAN0 single point with band energies (56 atoms, 4 k-points, bands at 3 k-points): 7.1 min on 32 vCPUs (Intel Xeon).", "Together these used 10 vCPU-hours."]}}